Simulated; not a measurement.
{"series": "Core levels after adsorption of the compounds MCl3 on bare Co(0001)", "what_changes": "the central atom M", "about": "These values are gathered from the members' own records, and the series may have further members that aren't given here. A pair of members is compared in the methods that have both. The methods disagree on it if two put it in opposite orders, each by more than any stated margin, and it's otherwise too close to tell if one is within that margin. Signs are counted likewise. A percentage is null where the mean size is within the margin. Agreement between methods doesn't show that they're right.", "quantities": [{"quantity": "shift of the named atom's line from the free molecule's, in eV", "methods_and_checks": ["Plane-wave PAW DFT in VASP 6.6.1, as the difference of total energies with and without a core hole, corrected on a surface for the hole's periodic images. Each functional takes the same structure, which r²SCAN+rVV10 in our DFT code relaxed, mostly from a learned potential's proposal. Each element's binding energies are tied to one measured line, so the functionals' agreement on their size shows little, and it's their changes between members that test them. The runs have a frozen core, and on our test molecules r²SCAN's 2p shifts of Al, Si, P and S were on average 6 to 7% larger than all-electron PySCF's, by up to 0.6 eV, and some metals' were off by as large a share or more. A small shift whose initial- and final-state parts nearly cancel can be off by a larger one. A member with unlike atoms of an element gives the sort that its note names. Unless the quantity names an element, that atom can be of another element from one member to the next, as the one that binds comes first. Outside metals each face has its own zero, its vacuum level, so a change of binding energy between faces includes that of their potentials, and spectra wouldn't show it as it stands. Members can differ in their site and coverage, and their own records have the known errors."], "members": [{"member": "BCl3", "note": "1s of B in BCl3, bonded to 3 Cl, and to 3 Co of the surface; counted from free BCl3's B bonded to 3 Cl; its sort is unchecked against measurements", "r²SCAN": -3.46, "RPBE": -3.39, "PBEsol": -3.12}, {"member": "AlCl3", "note": "2p3/2 of Al in AlCl3, bonded to 3 Cl, and to Co of the surface; counted from free AlCl3's Al bonded to 3 Cl; its sort is unchecked against measurements", "r²SCAN": -3.81, "RPBE": -3.81, "PBEsol": -3.6}], "agreement": {"margin": 0.1, "all methods": {"on_each_member's_sign": {"agree": 2, "disagree": 0}, "on_each_pair's_order": {"agree": 1, "disagree": 0}}, "RPBE against r²SCAN": {"on_each_member's_sign": {"agree": 2, "disagree": 0}, "on_each_pair's_order": {"agree": 1, "disagree": 0}, "mean_difference": 0.035, "mean_absolute_difference_as_percent_of_the_mean_size": 1.0, "mean_absolute_difference_in_changes_between_members_as_percent_of_their_mean_size": 20.0}, "PBEsol against r²SCAN": {"on_each_member's_sign": {"agree": 2, "disagree": 0}, "on_each_pair's_order": {"agree": 1, "disagree": 0}, "mean_difference": 0.275, "mean_absolute_difference_as_percent_of_the_mean_size": 7.6, "mean_absolute_difference_in_changes_between_members_as_percent_of_their_mean_size": 37.1}}}, {"quantity": "Cl 2p3/2 binding energy from the Fermi level, in eV", "methods_and_checks": ["Plane-wave PAW DFT in VASP 6.6.1, as the difference of total energies with and without a core hole, corrected on a surface for the hole's periodic images. Each functional takes the same structure, which r²SCAN+rVV10 in our DFT code relaxed, mostly from a learned potential's proposal. Each element's binding energies are tied to one measured line, so the functionals' agreement on their size shows little, and it's their changes between members that test them. The runs have a frozen core, and on our test molecules r²SCAN's 2p shifts of Al, Si, P and S were on average 6 to 7% larger than all-electron PySCF's, by up to 0.6 eV, and some metals' were off by as large a share or more. A small shift whose initial- and final-state parts nearly cancel can be off by a larger one. A member with unlike atoms of an element gives the sort that its note names. Unless the quantity names an element, that atom can be of another element from one member to the next, as the one that binds comes first. Outside metals each face has its own zero, its vacuum level, so a change of binding energy between faces includes that of their potentials, and spectra wouldn't show it as it stands. Members can differ in their site and coverage, and their own records have the known errors."], "members": [{"member": "BCl3", "note": "2p3/2 of Cl in BCl3, bonded to B, and to Co of the surface; its sort is unchecked against measurements", "r²SCAN": 199.0, "RPBE": 199.17, "PBEsol": 199.17}, {"member": "AlCl3", "note": "2p3/2 of Cl in AlCl3, bonded to Al, and to Co of the surface; its sort is unchecked against measurements", "r²SCAN": 198.6, "RPBE": 198.66, "PBEsol": 198.63}], "agreement": {"margin": 0.1, "all methods": {"on_each_member's_sign": {"agree": 2, "disagree": 0}, "on_each_pair's_order": {"agree": 1, "disagree": 0}}, "RPBE against r²SCAN": {"on_each_member's_sign": {"agree": 2, "disagree": 0}, "on_each_pair's_order": {"agree": 1, "disagree": 0}, "mean_difference": 0.115, "mean_absolute_difference_as_percent_of_the_mean_size": 0.1, "mean_absolute_difference_in_changes_between_members_as_percent_of_their_mean_size": 27.5}, "PBEsol against r²SCAN": {"on_each_member's_sign": {"agree": 2, "disagree": 0}, "on_each_pair's_order": {"agree": 1, "disagree": 0}, "mean_difference": 0.1, "mean_absolute_difference_as_percent_of_the_mean_size": 0.1, "mean_absolute_difference_in_changes_between_members_as_percent_of_their_mean_size": 35.0}}}, {"quantity": "shift from the substrate's own line, of a surface atom that the species has changed, in eV", "methods_and_checks": ["Plane-wave PAW DFT in VASP 6.6.1, as the difference of total energies with and without a core hole, corrected on a surface for the hole's periodic images. Each functional takes the same structure, which r²SCAN+rVV10 in our DFT code relaxed, mostly from a learned potential's proposal. Each element's binding energies are tied to one measured line, so the functionals' agreement on their size shows little, and it's their changes between members that test them. The runs have a frozen core, and on our test molecules r²SCAN's 2p shifts of Al, Si, P and S were on average 6 to 7% larger than all-electron PySCF's, by up to 0.6 eV, and some metals' were off by as large a share or more. A small shift whose initial- and final-state parts nearly cancel can be off by a larger one. A member with unlike atoms of an element gives the sort that its note names. Unless the quantity names an element, that atom can be of another element from one member to the next, as the one that binds comes first. Outside metals each face has its own zero, its vacuum level, so a change of binding energy between faces includes that of their potentials, and spectra wouldn't show it as it stands. Members can differ in their site and coverage, and their own records have the known errors."], "members": [{"member": "BCl3", "note": "2p3/2 of surface Co bonded to 9 Co, and to B and Cl of the species; its own record has a doubt; its sort is unchecked against measurements", "r²SCAN": -0.11, "RPBE": -0.11, "PBEsol": -0.11}, {"member": "AlCl3", "note": "2p3/2 of surface Co bonded to 9 Co, and to Al of the species; its own record has a doubt; its sort is unchecked against measurements", "r²SCAN": -0.09, "RPBE": -0.09, "PBEsol": -0.13}], "agreement": {"margin": 0.1, "all methods": {"on_each_member's_sign": {"agree": 1, "disagree": 0, "too_close_to_tell": 1}, "on_each_pair's_order": {"agree": 0, "disagree": 0, "too_close_to_tell": 1}}, "RPBE against r²SCAN": {"on_each_member's_sign": {"agree": 1, "disagree": 0, "too_close_to_tell": 1}, "on_each_pair's_order": {"agree": 0, "disagree": 0, "too_close_to_tell": 1}, "mean_difference": 0.0, "mean_absolute_difference_as_percent_of_the_mean_size": null, "mean_absolute_difference_in_changes_between_members_as_percent_of_their_mean_size": null}, "PBEsol against r²SCAN": {"on_each_member's_sign": {"agree": 1, "disagree": 0, "too_close_to_tell": 1}, "on_each_pair's_order": {"agree": 0, "disagree": 0, "too_close_to_tell": 1}, "mean_difference": -0.02, "mean_absolute_difference_as_percent_of_the_mean_size": null, "mean_absolute_difference_in_changes_between_members_as_percent_of_their_mean_size": null}}}]}